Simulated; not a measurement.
{"formula": "Fr3Sr2F7", "space_group": "I4/mmm", "property": "spin–orbit splittings at the band edges", "method": {"name": "r²SCAN with spin–orbit coupling", "program": "dft", "known_error": "In our tests on 11 semiconductors with no atom heavier than tellurium, r²SCAN's split-off energies were typically 5% under the measured ones (in Carrier and Wei, arXiv:cond-mat/0403409), while its gaps are usually too narrow, and its spin splittings have had only one test against measurement (Sakano et al., arXiv:1205.3005)."}, "notes": ["The bands, and so the gap, were made self-consistent with spin–orbit coupling, with no atom moved.", "The crystal has an inversion, which with time reversal keeps every level twofold, so no band's spins are split.", "Coordinates of k are in the reciprocal axes of the conventional cell.", "The remaining notes are on the crystal's structure and ground state.", "Nearly all the compounds of Fr from which the hull is built are copies of like elements' compounds, so a missing competing phase is likelier than usual.", "The gap of a halide in r²SCAN is typically 25 to 35% too narrow, by our tests.", "With spin–orbit coupling a gap in r²SCAN is usually too narrow, so it needn't be nearer the real one than the gap without."], "values": {"r²SCAN_gap_without_the_coupling_eV": 6.14, "r²SCAN_gap_with_the_coupling_eV": 6.03, "valence_top_at": "zone-boundary point k = (0.5, 0.5, 0)", "conduction_bottom_at": "Γ", "valence_spin_splitting_meV": 0, "valence_spin_splitting_coefficient_α_eV_Å": 0, "conduction_spin_splitting_meV": 0, "conduction_spin_splitting_coefficient_α_eV_Å": 0}, "structure": {"cell": {"a": 4.774, "c": 24.821}, "sites": [["Fr", "2a", 0, 0, 0], ["Fr", "4e", 0, 0, 0.1873], ["Sr", "4e", 0, 0, 0.403], ["F", "2b", 0, 0, 0.5], ["F", "4e", 0, 0, 0.3066], ["F", "8g", 0, 0.5, 0.0959]], "relaxed_in": "r²SCAN", "starting_structure": "a guess, made by putting other elements into another crystal's structure, with its cell estimated from like compounds, by learned potentials and a fit to DFT's volumes"}, "ground_state": {"method": "r²SCAN", "program": "dft", "energy_above_hull_meV_per_atom": 5, "magnetic_order": "none"}, "notes_on_the_results": {"notes": ["Without the coupling, neither edge is a threefold level that lies clear of the other bands, so no split-off energy is given."]}, "run_times": {"this_property": ["r²SCAN+SOC single point with band energies (12 atoms, 49 k-points, with a search for the band edges over many further k-points): 75 s on 16 vCPUs (AMD EPYC)."]}}